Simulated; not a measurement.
{"formula": "K2Mg2Si2O7", "space_group": "P-31m", "property": "electric field gradients and quadrupole couplings", "method": {"name": "r²SCAN", "program": "dft", "known_error": "In our tests on 74 crystals, 83 quadrupole couplings of various elements lay typically 10% from the measured ones, and within 25% four times in five, though small ones can be far off."}, "notes": ["The gradients are for atoms at rest. Vzz is the tensor's principal value of largest size. A coupling is the size of eQVzz/h, for the isotope's tabulated quadrupole moment Q (Stone, IAEA, INDC(NDS)-0833, 2021). A site's number counts its element's sites in the structure's order.", "The remaining notes are on the crystal's structure and ground state.", "The gap in r²SCAN is typically 20 to 30% too narrow, by our tests."], "values": {"sites": {"K": {"Vzz_1e21_V_per_m2": -5.01, "asymmetry": 0.0, "isotope": "39K", "quadrupole_coupling_size_MHz": 7.3, "highest_NQR_line_MHz": 3.65}, "Mg": {"Vzz_1e21_V_per_m2": 0.081, "asymmetry": 0.0, "Vzz_axis": "along c", "isotope": "25Mg", "quadrupole_coupling_size_MHz": 0.391, "highest_NQR_line_MHz": 0.117}, "Si": {"Vzz_1e21_V_per_m2": 4.42, "asymmetry": 0.0}, "O1": {"Vzz_1e21_V_per_m2": 8.78, "asymmetry": 0.0, "isotope": "17O", "quadrupole_coupling_size_MHz": 5.43, "highest_NQR_line_MHz": 1.63}, "O2": {"Vzz_1e21_V_per_m2": 5.75, "asymmetry": 0.23, "isotope": "17O", "quadrupole_coupling_size_MHz": 3.56, "highest_NQR_line_MHz": 1.06}}}, "structure": {"cell": {"a": 5.08, "c": 6.591}, "sites": [["K", "2c", "1/3", "2/3", 0], ["Mg", "2d", "1/3", "2/3", 0.5], ["Si", "2e", 0, 0, 0.2574], ["O", "1a", 0, 0, 0], ["O", "6k", 0.3106, 0, 0.319]], "relaxed_in": "r²SCAN", "starting_structure": "a calculated one from the Materials Project"}, "ground_state": {"method": "r²SCAN", "program": "dft", "energy_above_hull_meV_per_atom": 12, "magnetic_order": "none"}, "run_times": {"this_property": ["r²SCAN single point with electric field gradients (13 atoms, 294 k-points): 7 s on 4 vCPUs (AMD EPYC)."]}}